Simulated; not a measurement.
{"series": "Permittivity and gap: Ruddlesden–Popper Sr₃Ti₂O₇ with n times 1 La for Sr and 1 Al for Ti, in the lowest arrangement found, stress-free", "what_changes": "the share", "about": "These values are gathered from the members' own records, and the series may have further members that aren't given here. A pair of members is compared in the methods that have both. The methods disagree on it if two put it in opposite orders, each by more than any stated margin, and it's otherwise too close to tell if one is within that margin. Signs are counted likewise. A percentage is null where the mean size is within the margin. Agreement between methods doesn't show that they're right.", "quantities": [{"quantity": "1000 over the mean static permittivity", "methods_and_checks": [{"for": ["n = 0"], "about": "DFT in VASP at 0 K, in small ordered cells, from structures that the learned potential PET-MAD proposed. Each functional has its own relaxations. A ferroelectric cell's permittivity is that of one frozen domain. So a dopant or strain that makes it more polar can lower it here, and yet raise it at room temperature, by bringing the Curie point nearer. No such permittivity has a check against measurements. Of the checks against measurements that bear on such cells, r²SCAN+rVV10 passed 2 and missed 2, as the members' records say."}, {"for": ["n = 1 in 2 formula units, Sr₅LaTi₃AlO₁₄", "n = 2 in 2 formula units, Sr₄La₂Ti₂Al₂O₁₄"], "about": "DFT in VASP at 0 K, in small ordered cells, from structures that the learned potential PET-MAD proposed. Each functional has its own relaxations. A ferroelectric cell's permittivity is that of one frozen domain. So a dopant or strain that makes it more polar can lower it here, and yet raise it at room temperature, by bringing the Curie point nearer. No such permittivity has a check against measurements. Of the checks against measurements that bear on such cells, r²SCAN+rVV10 passed 2 and missed 3, as the members' records say. It missed the check of changes with doping and alloying. A doped cell is one arrangement in one shape of cell, either of which can decide the sign of a change."}], "members": [{"member": "n = 0", "r²SCAN+rVV10": 9.9, "PBEsol": 7.2, "LDA": 11.2}, {"member": "n = 1 in 2 formula units, Sr₅LaTi₃AlO₁₄", "note": "As the cell repeats, its added La and Al atoms form endless rows of sites under 4 Å apart. By formal charges, its ions' shifts give a polarisation in µC/cm² of 0.3 in r²SCAN+rVV10, 1.1 in PBEsol and 0.1 in the LDA. Its own record lists a doubt.", "r²SCAN+rVV10": 20.7, "PBEsol": 16.6, "LDA": 12.6}, {"member": "n = 2 in 2 formula units, Sr₄La₂Ti₂Al₂O₁₄", "note": "As the cell repeats, its added La and Al atoms form endless sheets of sites under 4 Å apart. Its own record lists a doubt.", "r²SCAN+rVV10": 37.3, "PBEsol": 33.1, "LDA": 36.5}], "agreement": {"margin": 0.5, "all methods": {"on_each_member's_sign": {"agree": 3, "disagree": 0}, "on_each_pair's_order": {"agree": 3, "disagree": 0}}, "PBEsol against r²SCAN+rVV10": {"on_each_member's_sign": {"agree": 3, "disagree": 0}, "on_each_pair's_order": {"agree": 3, "disagree": 0}, "mean_difference": -3.67, "mean_absolute_difference_as_percent_of_the_mean_size": 16.2, "mean_absolute_difference_in_changes_between_members_as_percent_of_their_mean_size": 5.5}, "LDA against r²SCAN+rVV10": {"on_each_member's_sign": {"agree": 3, "disagree": 0}, "on_each_pair's_order": {"agree": 3, "disagree": 0}, "mean_difference": -2.53, "mean_absolute_difference_as_percent_of_the_mean_size": 15.0, "mean_absolute_difference_in_changes_between_members_as_percent_of_their_mean_size": 34.3}}}, {"quantity": "the permittivity between fields of ±1 MV/cm along the most polarisable axis", "methods_and_checks": [{"for": ["n = 0"], "about": "DFT in VASP at 0 K, in small ordered cells, from structures that the learned potential PET-MAD proposed. Each functional has its own relaxations. Of the checks against measurements that bear on such cells, r²SCAN+rVV10 passed none and missed 1, as the members' records say."}, {"for": ["n = 1 in 2 formula units, Sr₅LaTi₃AlO₁₄", "n = 2 in 2 formula units, Sr₄La₂Ti₂Al₂O₁₄"], "about": "DFT in VASP at 0 K, in small ordered cells, from structures that the learned potential PET-MAD proposed. Each functional has its own relaxations. Of the checks against measurements that bear on such cells, r²SCAN+rVV10 passed none and missed 1, as the members' records say. A doped cell is one arrangement in one shape of cell, either of which can decide the sign of a change."}], "members": [{"member": "n = 0", "r²SCAN+rVV10": 113.0, "PBEsol": 136.0, "LDA": 106.0}, {"member": "n = 1 in 2 formula units, Sr₅LaTi₃AlO₁₄", "note": "As the cell repeats, its added La and Al atoms form endless rows of sites under 4 Å apart. The field switches it in PBEsol. Its own record lists a doubt.", "r²SCAN+rVV10": 56.0, "PBEsol": 79.1, "LDA": 63.5}, {"member": "n = 2 in 2 formula units, Sr₄La₂Ti₂Al₂O₁₄", "note": "As the cell repeats, its added La and Al atoms form endless sheets of sites under 4 Å apart. Its own record lists a doubt.", "r²SCAN+rVV10": 30.9, "PBEsol": 35.4, "LDA": 31.8}], "agreement": {"margin": 3.2, "all methods": {"on_each_member's_sign": {"agree": 3, "disagree": 0}, "on_each_pair's_order": {"agree": 3, "disagree": 0}}, "PBEsol against r²SCAN+rVV10": {"on_each_member's_sign": {"agree": 3, "disagree": 0}, "on_each_pair's_order": {"agree": 3, "disagree": 0}, "mean_difference": 16.9, "mean_absolute_difference_as_percent_of_the_mean_size": 25.3, "mean_absolute_difference_in_changes_between_members_as_percent_of_their_mean_size": 22.7}, "LDA against r²SCAN+rVV10": {"on_each_member's_sign": {"agree": 3, "disagree": 0}, "on_each_pair's_order": {"agree": 3, "disagree": 0}, "mean_difference": 0.467, "mean_absolute_difference_as_percent_of_the_mean_size": 7.7, "mean_absolute_difference_in_changes_between_members_as_percent_of_their_mean_size": 17.7}}}, {"quantity": "the gap, in eV", "methods_and_checks": [{"for": ["n = 0"], "about": "DFT in VASP at 0 K, in small ordered cells, from structures that the learned potential PET-MAD proposed. Each functional has its own relaxations, but for the hybrids and any G₀W₀, which are on the r²SCAN+rVV10 structures. Of the checks against measurements that bear on such cells, HSE06 passed 1 and missed none, as the members' records say."}, {"for": ["n = 1 in 2 formula units, Sr₅LaTi₃AlO₁₄", "n = 2 in 2 formula units, Sr₄La₂Ti₂Al₂O₁₄"], "about": "DFT in VASP at 0 K, in small ordered cells, from structures that the learned potential PET-MAD proposed. Each functional has its own relaxations, but for the hybrids and any G₀W₀, which are on the r²SCAN+rVV10 structures. Of the checks against measurements that bear on such cells, HSE06 passed 1 and missed none, as the members' records say. A doped cell is one arrangement in one shape of cell, either of which can decide the sign of a change."}], "members": [{"member": "n = 0", "r²SCAN+rVV10": 2.35, "PBEsol": 1.92, "LDA": 1.91, "HSE06": 3.47, "dielectric-dependent hybrid": 3.61}, {"member": "n = 1 in 2 formula units, Sr₅LaTi₃AlO₁₄", "note": "As the cell repeats, its added La and Al atoms form endless rows of sites under 4 Å apart. Its own record lists a doubt.", "r²SCAN+rVV10": 2.39, "PBEsol": 1.99, "LDA": 1.97, "HSE06": 3.53, "dielectric-dependent hybrid": 3.75}, {"member": "n = 2 in 2 formula units, Sr₄La₂Ti₂Al₂O₁₄", "note": "As the cell repeats, its added La and Al atoms form endless sheets of sites under 4 Å apart. Its own record lists a doubt.", "r²SCAN+rVV10": 3.37, "PBEsol": 2.98, "LDA": 2.99, "HSE06": 4.61, "dielectric-dependent hybrid": 4.96}], "agreement": {"margin": 0.02, "all methods": {"on_each_member's_sign": {"agree": 3, "disagree": 0}, "on_each_pair's_order": {"agree": 3, "disagree": 0}}, "PBEsol against r²SCAN+rVV10": {"on_each_member's_sign": {"agree": 3, "disagree": 0}, "on_each_pair's_order": {"agree": 3, "disagree": 0}, "mean_difference": -0.407, "mean_absolute_difference_as_percent_of_the_mean_size": 15.0, "mean_absolute_difference_in_changes_between_members_as_percent_of_their_mean_size": 3.9}, "LDA against r²SCAN+rVV10": {"on_each_member's_sign": {"agree": 3, "disagree": 0}, "on_each_pair's_order": {"agree": 3, "disagree": 0}, "mean_difference": -0.413, "mean_absolute_difference_as_percent_of_the_mean_size": 15.3, "mean_absolute_difference_in_changes_between_members_as_percent_of_their_mean_size": 5.9}, "HSE06 against r²SCAN+rVV10": {"on_each_member's_sign": {"agree": 3, "disagree": 0}, "on_each_pair's_order": {"agree": 3, "disagree": 0}, "mean_difference": 1.17, "mean_absolute_difference_as_percent_of_the_mean_size": 43.2, "mean_absolute_difference_in_changes_between_members_as_percent_of_their_mean_size": 11.8}, "dielectric-dependent hybrid against r²SCAN+rVV10": {"on_each_member's_sign": {"agree": 3, "disagree": 0}, "on_each_pair's_order": {"agree": 3, "disagree": 0}, "mean_difference": 1.4, "mean_absolute_difference_as_percent_of_the_mean_size": 51.9, "mean_absolute_difference_in_changes_between_members_as_percent_of_their_mean_size": 32.4}}}]}